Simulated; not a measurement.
{"formula": "Al7BN8", "space_group": "Cm", "property": "surface energy and band edges", "of": {"face": "(0 0 1)", "terminations": ["N, with Al2N at 0.14 Å beneath it as cut", "AlBN2, with Al2N2 at 0.83 Å beneath it as cut"]}, "method": {"name": "r²SCAN on a slab, with HSE06 for the band edges that are marked so", "program": "dft", "known_error": "In our tests on ten faces, ionisation energies were on average 0.4 eV off in HSE06 and 0.8 in r²SCAN, and up to 1.1 and 1.7 too low (MgO), and seven faces' affinities 0.3 and 0.4 eV off on average, and up to 0.9 and 1.2; the surface energy is untested."}, "notes": ["The band edges are the crystal's own, and leave out the face's states in the gap, which either side may hold.", "The cut breaks 10.1 Al–N (1.84 to 1.89 Å) and 3.4 B–N (1.68 Å) bonds per nm², for the two new faces together.", "The slab's two sides differ, so its energy and stress are their means, and any pair of numbers is in the order of the terminations.", "The slab is bare and stoichiometric. A learned potential (PET-OMat) chose its cut and starting positions, from which r²SCAN relaxed it, with its middle held. A reconstruction may have been missed.", "The remaining notes are on the crystal's structure and ground state.", "The gap in r²SCAN is typically 20 to 30% too narrow, by our tests."], "caution": "Some of these results are doubtful; see the notes after them.", "structure": {"cell": {"a": 9.765, "b": 6.091, "c": 7.182, "beta": 132.7}, "sites": [["Al", "2a", 0, 0, 0], ["Al", "2a", 0.0951, 0, 0.6771], ["Al", "2a", 0.5158, 0, 0.004], ["Al", "4b", 0.2637, 0.2519, 0.5113], ["Al", "4b", 0.3422, 0.2446, 0.1726], ["B", "2a", 0.5887, 0, 0.6741], ["N", "2a", 0.3235, 0, 0.0039], ["N", "2a", 0.4203, 0, 0.6709], ["N", "2a", 0.7938, 0, 0.9766], ["N", "2a", 0.9055, 0, 0.6749], ["N", "4b", 0.0727, 0.2707, 0.5221], ["N", "4b", 0.1504, 0.2458, 0.1743]], "relaxed_in": "r²SCAN", "starting_structure": "an ordered model of a disordered alloy, made by putting other elements into a structure from the Materials Project or the Crystallography Open Database and relaxing it with the learned potential PET-OMat", "slab": {"atoms": 48, "thickness_A": 15.8, "surface_cell": {"a": 5.75, "b": 5.75, "gamma": 116.1}}}, "values": {"mean_surface_energy_J_per_m2": 1.98, "ionisation_energy_eV": [5.81, 6.47], "electron_affinity_eV": [1.47, 2.13], "ionisation_energy_hse06_eV": [6.3, 6.99], "electron_affinity_hse06_eV": [1.22, 1.91], "filled_surface_states_above_valence_top_eV": 0.22, "empty_surface_states_below_conduction_bottom_eV": 0.92, "mean_tensile_surface_stress_averaged_over_directions_N_per_m": -1.5, "outer_atoms_move_out_from_slab_middle_A": [{"N": -0.28}, {"N": {"least": -0.2, "greatest": 0.07}, "B": -0.47, "Al": -0.17}]}, "ground_state": {"method": "r²SCAN", "program": "dft", "energy_above_hull_meV_per_atom": 136, "magnetic_order": "none"}, "notes_on_the_results": {"notes": ["The surface stress isn't converged with thickness: a thinner slab gives -1.2 N/m."]}, "run_times": {"this_property": ["The learned potential PET-OMat, first guess at the structure, which DFT may not use (16 atoms): 9 s on 4 vCPUs (Intel Xeon).", "The learned potential PET-OMat, screening and relaxations of candidate slabs, 3 runs (at most 128 atoms): from 2.0 min (1 face) to 12 min (14 faces) on 16 vCPUs, summing to 16 min.", "r²SCAN single point, 10 runs (cell with vacuum): from 9 s (48 atoms, 16 k-points) to 36 s (96 atoms, 12 k-points) on 16 vCPUs (AMD EPYC), summing to 3.2 min.", "r²SCAN single point, 5 runs: from 7 s (16 atoms, 80 k-points) to 27 s (16 atoms, 120 k-points) on 4 vCPUs, summing to 81 s.", "r²SCAN relaxation in a fixed cell, 6 runs (cell with vacuum): from 9 s (32 atoms, 9 k-points, 6 steps) to 38 s (96 atoms, 9 k-points, 6 steps) on 16 vCPUs (AMD EPYC), summing to 2.3 min.", "r²SCAN single point with band energies, 3 runs (cell with vacuum): from 23 s (48 atoms, 16 k-points, bands at 24 k-points) to 53 s (96 atoms, 12 k-points, bands at 17 k-points) on 16 vCPUs (AMD EPYC), summing to 2.1 min.", "r²SCAN single point with band energies, 2 runs (16 atoms, bands at 1 k-point): 6 s (45 k-points) and 7 s (32 k-points) on 4 vCPUs (AMD EPYC).", "HSE06 single point (16 atoms, 32 k-points): 7 s on 16 vCPUs (AMD EPYC).", "HSE06 single point, 3 runs (cell with vacuum): from 98 s (32 atoms, 9 k-points) to 5.6 min (64 atoms, 4 k-points) on 16 vCPUs (AMD EPYC), summing to 11 min.", "Together these used 9.3 vCPU-hours.", "These runs were for 3 cuts of its faces together."]}}